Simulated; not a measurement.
{"formula": "Tl3AgU2Se6", "space_group": "C2/m", "property": "band gap", "method": {"name": "HSE06, without phonons or spin–orbit coupling", "program": "dft", "known_error": "We have no test on such magnets, and in our tests on four magnetic dioxides of actinides HSE06 missed the measured gap by 0.3 eV on average."}, "notes": ["The least direct gap is taken within one spin.", "Spin–orbit coupling, which is left out, may narrow this gap.", "In our tests on 202 insulators with thallium, it took 0.15 eV off the gap in the median, and up to 1.0.", "HSE06's band edges were sought on its k-mesh, at points where the ground state's bands lie at or near their edges, and where its own levels pointed to a narrower gap. So a place that symmetry doesn't fix is usually taken from those bands, and is only rough.", "HSE06 with spin–orbit coupling isn't set up here for magnets.", "Coordinates of k are in the reciprocal axes of the conventional cell.", "The remaining notes are on the crystal's structure and ground state.", "A partly filled 5f shell has several states in r²SCAN, and a calculation can end in one that is up to 0.1 eV per atom above the lowest, with another gap and another ranking of the magnetic orders.", "The ground state's moments on uranium are the spins alone, without the orbital moments that spin–orbit coupling brings. The real moments on uranium, and their order, may be quite different, or they may vanish.", "r²SCAN puts the filled 5f levels of uranium too high and the empty ones too low, which can close a gap, and then makes its magnetic order unreliable.", "r²SCAN+rVV10 can give a metal moments that are too large, or that the real one lacks, and can choose the wrong order."], "caution": "Some of these results are doubtful; see the notes after them.", "values": {"band_gap_eV": 1.72, "gap_type": "indirect", "valence_top_at": "zone-boundary point k = (0, 1, 0)", "conduction_bottom_at": "near k = (0.28, 1, −0.17)", "least_direct_gap_eV": 1.77, "least_direct_gap_at": "zone-boundary point k = (0, 1, 0)", "band_gap_with_spin_orbit_eV": null}, "structure": {"cell": {"a": 7.12, "b": 12.355, "c": 8.067, "beta": 106.73}, "sites": [["Tl", "2a", 0, 0, 0], ["Tl", "4g", 0, 0.3399, 0], ["Ag", "2d", 0, 0.5, 0.5], ["U", "4h", 0, 0.1672, 0.5], ["Se", "4i", 0.2233, 0, 0.7016], ["Se", "8j", 0.2447, 0.3248, 0.7124]], "relaxed_in": "r²SCAN+rVV10", "starting_structure": "a calculated one from the Alexandria database"}, "ground_state": {"method": "r²SCAN+rVV10", "program": "dft", "energy_above_hull_meV_per_atom": 26, "band_gap_eV": 0.0, "band_gap_with_spin_orbit_eV": 0.0, "magnetic_order": "ferromagnetic", "kind_of_order_is_decided_in_this_method": false}, "notes_on_the_results": {"notes": ["At their nearest, the two edges' k-points lie 0.26 Å⁻¹ apart.", "Both edges belong to the majority spin.", "HSE06's state is the lower of two that were found with the d or f orbitals filled differently, by 45 meV per atom.", "The structure was relaxed as a metal's, since r²SCAN+rVV10 leaves it no gap.", "The remaining notes are on the crystal's structure and ground state.", "The magnetic order is undecided, since the states that were compared may fill their orbitals differently.", "The gap depends on the magnetic order: on the k-points of the final runs in r²SCAN+rVV10, an order with opposed spins at +17.4 meV per U has a gap of about 0.4 eV, where the given order has none.", "The ground state's bands, in r²SCAN+rVV10, touch or overlap only slightly, and that functional can close a real gap.", "Spin–orbit coupling takes the ground state's density of states at the Fermi level from 0.17 to 0.32 per eV per atom."]}, "run_times": {"this_property": ["HSE06 single point with band energies (12 atoms, 48 k-points, bands at 10 k-points, spin-polarised): 19 min on 16 vCPUs (Intel Xeon).", "HSE06 single point with band energies (12 atoms, 48 k-points, bands at 10 k-points, spin-polarised): 40 min on 32 vCPUs (Intel Xeon).", "PBEsol+U single point, 2 runs (12 atoms, 8 k-points, spin-polarised): 22 to 57 s each on 4 vCPUs (Intel Xeon).", "PBEsol+U search for the lowest filling of the orbitals (12 atoms, 8 k-points, spin-polarised, light settings): 6.2 min on 4 vCPUs (Intel Xeon).", "Together these used 27 vCPU-hours."]}}